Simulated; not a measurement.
{"formula": "Sr4RhO6", "space_group": "R-3c", "property": "Bader charges", "method": {"name": "r²SCAN, with Bader's analysis of the density", "program": "our DFT code", "known_error": "In our tests on over 100 crystals, our DFT code's and VASP's mean charges of an element differed by 0.01 e in the median, and by about 0.3 e at most, in perchlorates, where our DFT code's match a calculation with all the electrons."}, "notes": ["Sites are numbered by element in the order of the structure's list, and are given only where an element's atoms differ by 0.05 e or more.", "A Bader charge is not an oxidation state: in a salt it's usually smaller, and in an alloy it also counts how the atoms share the space.", "Our own script averages the atoms' charges, and gives any maximum of the density on a bond between two like atoms of a non-metal or metalloid to those atoms.", "The remaining notes are on the crystal's structure and ground state.", "r²SCAN can choose the wrong magnetic order, or give one to a crystal that really has none."], "caution": "The crystal's structure or ground state is in some doubt; see the notes after the results.", "structure": {"cell": {"a": 9.725, "c": 11.852}, "sites": [["Sr", "6a", 0, 0, 0.25], ["Sr", "18e", 0.3677, 0, 0.25], ["Rh", "6b", 0, 0, 0], ["O", "36f", 0.0267, 0.1842, 0.4009]], "relaxed_in": "r²SCAN", "starting_structure": "a calculated one from the Materials Project"}, "values": {"mean_charges_e": {"Sr": 1.57, "Rh": 1.45, "O": -1.29}, "charges_of_unlike_sites_e": {"Sr1": 1.51, "Sr2": 1.59}, "mean_basin_volumes_Å3": {"Sr": 16.5, "Rh": 10.8, "O": 14.2}}, "ground_state": {"method": "r²SCAN", "program": "our DFT code", "energy_above_hull_meV_per_atom": 0, "magnetic_order": "ferromagnetic", "kind_of_order_is_decided_in_this_method": false}, "notes_on_the_results": {"notes": ["The remaining notes are on the crystal's structure and ground state.", "The magnetic order is undecided, since the lowest states are too close to rank with confidence.", "A distortion to a lower symmetry strains the crystal by up to 0.8% and shifts atoms by up to 0.04 Å, which is averaged out in the structure that is given.", "Without a U, the gap in r²SCAN of a compound with moments on an open d shell can be several times too narrow.", "The ground state leaves out spin–orbit coupling, which is strong on Rh, and can change or remove the moments, and with them the order and any gap."]}, "run_times": {"this_property": ["Our DFT code, r²SCAN single point with Bader charges (22 atoms, 128 k-points, spin-polarised): 39 s on 16 vCPUs (AMD EPYC)."]}}